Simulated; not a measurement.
{"formula": "K2IrBr4Cl2", "space_group": "C2/m", "property": "Bader charges", "method": {"name": "r²SCAN+rVV10, with Bader's analysis of the density", "program": "our DFT code", "known_error": "In our tests on over 100 crystals, our DFT code's and VASP's mean charges of an element differed by 0.01 e in the median, and by about 0.3 e at most, in perchlorates, where our DFT code's match a calculation with all the electrons."}, "notes": ["Sites are numbered by element in the order of the structure's list, and are given only where an element's atoms differ by 0.05 e or more.", "A Bader charge is not an oxidation state: in a salt it's usually smaller, and in an alloy it also counts how the atoms share the space.", "Our own script averages the atoms' charges, and gives any maximum of the density on a bond between two like atoms of a non-metal or metalloid to those atoms.", "The values leave out spin–orbit coupling.", "The remaining notes are on the crystal's structure and ground state.", "The ground state's two gaps alone don't show whether spin–orbit coupling has inverted the bands.", "Without a U, the gap in r²SCAN+rVV10 of a compound with moments on an open d shell can be several times too narrow.", "The magnetic orders were compared without spin–orbit coupling, which is strong on Ir, and can change which is lowest.", "r²SCAN+rVV10 can choose the wrong magnetic order, or give one to a crystal that really has none."], "caution": "The crystal's structure or ground state is in some doubt; see the notes after the results.", "structure": {"cell": {"a": 9.432, "b": 10.878, "c": 6.792, "beta": 134.12}, "sites": [["K", "4h", 0, 0.2341, 0.5], ["Ir", "2a", 0, 0, 0], ["Br", "4g", 0, 0.2304, 0], ["Br", "4i", 0.2996, 0, 0.4958], ["Cl", "4i", 0.194, 0, 0.9056]], "relaxed_in": "r²SCAN+rVV10", "starting_structure": "a calculated one, made by putting other elements into a structure from the Materials Project or the Crystallography Open Database and relaxing it with the learned potential PET-OMat"}, "values": {"mean_charges_e": {"K": 0.86, "Ir": 0.98, "Br": -0.43, "Cl": -0.5}, "charges_of_unlike_sites_e": {"Br1": -0.48, "Br2": -0.38}, "mean_basin_volumes_Å3": {"K": 21.1, "Ir": 15.2, "Br": 34.0, "Cl": 28.3}}, "ground_state": {"method": "r²SCAN+rVV10", "program": "our DFT code", "energy_above_hull_meV_per_atom": 2, "magnetic_order": "antiferromagnetic", "kind_of_order_is_decided_in_this_method": false}, "notes_on_the_results": {"notes": ["The remaining notes are on the crystal's structure and ground state.", "The magnetic order is undecided, since the lowest states are too close to rank with confidence.", "Against the structure on which the magnetic orders were first compared, the lowest one's relaxation strains the crystal by up to 6.2% and shifts atoms by up to 0.35 Å."]}, "run_times": {"this_property": ["Our DFT code, r²SCAN+rVV10 single point with Bader charges (18 atoms, 256 k-points, spin-polarised): 5.1 min on 16 vCPUs (Intel Xeon)."]}}